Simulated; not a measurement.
{"reaction": "PH2(NMe2) → PH + HNMe2", "what": "Reductive elimination of H–NMe2 from (dimethylamino)phosphine, in the gas", "ligands": {"NMe2": "dimethylamido"}, "about": "Each species is calculated as one uncharged molecule in vacuum, in its lowest form found, whatever its form in a real solid, liquid or vapour. Molecules are chosen to fill series, and some have never been made.", "series": ["Reductive elimination of H–NMe2 from MH2(NMe2), in the gas", "Reductive elimination of H–X from PH2X, in the gas"], "method": {"program": "The DFT code, in Gaussian basis sets, with all electrons and scalar relativity (X2C).", "structures": "Shapes, conformers and spins were searched with the learned potential OrbMol-v2. The lowest few of each spin were then relaxed in PBE0-D3(BJ), which also gave the harmonic vibrations. That used x2c-TZVPPall on C and H, and the energies' basis on other atoms.", "energies": "Single points on those structures, each with a search for lower electronic states, in x2c-TZVPPall (quadruple zeta from K on) with added diffuse functions, and with no counterpoise correction. Open shells are unrestricted, and so is a singlet where that lowers it. Each species has the spin that is lowest in ωB97M-V, which is the main method. ωB97M(2) is a double hybrid.", "CCSD(T)": "On restricted Hartree–Fock orbitals, in x2c-TZVPPall, plus MP2's change on going to x2c-QZVPPall with added diffuse functions. Hf to Hg instead have cc-pwCVTZ-PP and cc-pwCVQZ-PP, with core potentials. The valence is correlated, with any shells just under it, and the rest is frozen. It isn't extrapolated to a complete basis.", "thermal_terms": "An ideal gas at 1 bar, of rigid rotors with PBE0-D3(BJ)'s unscaled harmonic vibrations. The entropy of modes under about 100 cm⁻¹ is damped by Grimme's formula. Only one conformer counts, so entropies and free energies of floppy molecules are rough. All the methods share these terms, and the spin–orbit shift.", "charges_and_bond_orders": "Intrinsic charges and spin populations come from the DFT code's own form of intrinsic atomic orbitals, and bond orders are Wiberg–Mayer indices in similar orbitals.", "spin_orbit_coupling": "Only degenerate radicals' first-order lowering is counted, from their PBE0 orbitals, or for a free atom from the DFT code's built-in PBE atom."}, "check_against_measurements": "This reaction counts as unchecked, as the check had too few cases like it. On 16 measured enthalpies of reductive elimination (of H2, CH4, SiH4 or a halogen, mostly from groups 13 and 14), ωB97M-V is off by a mean of 11 kJ/mol (3.7%), and passes the marks that were set beforehand.", "check_of_the_search": "Of 139 random reactions that were searched again, with 2.5 times the effort and other random starts, 0 of 263 species and 2 of 32 saddles came out over 4 kJ/mol lower. The largest fall in a barrier was 41 kJ/mol (13%). The reaction enthalpies moved by a mean of 0.1 kJ/mol (0.04%). That leaves out 1 whose repeat hadn't ended.", "products_less_reactants": {"enthalpy_at_298_K_kJ_per_mol": {"ωB97M-V": 218.1, "PBE0-D3(BJ)": 206.6, "r²SCAN-D4": 201.1, "ωB97M(2)": 212.7, "CCSD(T)": 202.3}, "agreement": "The 5 values agree on its sign. They span 17 kJ/mol, or 8% of ωB97M-V's.", "its_parts_kJ_per_mol": {"ωB97M-V electronic energy": 219.7, "spin–orbit shift": 0.0, "PBE0-D3(BJ) zero-point energy": -6.0, "heating to 298 K": 4.4}, "PBE0-D3(BJ)_entropy_at_298_K_J_per_mol_K": 146, "ωB97M-V_Gibbs_energy_at_1_bar_kJ_per_mol": {"298 K": 174, "500 K": 145, "700 K": 116}, "D3(BJ)_dispersion's_part_of_PBE0's_value_kJ_per_mol": 9.0}, "barrier": {"path": "One step, in the reactant's spin, in which a hydrogen moves from the centre to the ligand, which leaves. No other mechanism was searched, and one may be faster. No saddle in the product's spin was searched, nor the crossing to it, so the real rate may be higher or lower by powers of ten.", "search": "It's the lowest found in 16 tries with the learned potential OrbMol-v2, refined in PBE0-D3(BJ). It was followed downhill to both sides in PBE0-D3(BJ) too.", "check_against_measurements": "This reaction counts as unchecked, as the check had too few cases like it. A check on 9 measured activation energies (of β-hydride elimination from alkyls of B, Al and Ga, and of the decay of SiH4, Si2H6 and GeH4) missed its marks, as only 5 gave a saddle in PBE0. With ωB97M-V added for such saddles, 9 of the same cases give one, and ωB97M-V is off by a mean of 10 kJ/mol (6.3%), and most on Si2H6, whose saddle lies under its products. Its changes between like molecules are 83% off, and too few are clear for a verdict.", "notes": ["The saddle is a singlet, and leads to products of that spin or to their complex. Reaching the triplet product needs a change of spin, and a saddle in that spin may lie lower.", "In enthalpy the saddle lies below the separate products, so parting those takes more than this barrier."], "from_the_separate_reactants_to_the_saddle_without_tunnelling": {"enthalpy_at_298_K_kJ_per_mol": {"ωB97M-V": 214.8, "PBE0-D3(BJ)": 205.3, "r²SCAN-D4": 199.3, "ωB97M(2)": 214.8, "CCSD(T)": 212.3}, "agreement": "The 5 values agree on its sign. They span 15 kJ/mol, or 7% of ωB97M-V's.", "its_parts_kJ_per_mol": {"ωB97M-V electronic energy": 222.5, "spin–orbit shift": 0.0, "PBE0-D3(BJ) zero-point energy": -7.1, "heating to 298 K": -0.6}, "PBE0-D3(BJ)_entropy_at_298_K_J_per_mol_K": -5, "ωB97M-V_Gibbs_energy_at_1_bar_kJ_per_mol": {"298 K": 216, "500 K": 217, "700 K": 218}, "D3(BJ)_dispersion's_part_of_PBE0's_value_kJ_per_mol": -0.3}, "saddle_in_PBE0-D3(BJ)": {"imaginary_wavenumber_cm⁻¹": 1524, "breaking": [{"bond": "P–H", "length_Å": 1.576, "order": 0.56}, {"bond": "P–N", "length_Å": 1.893, "order": 0.89}], "forming": [{"bond": "N–H", "length_Å": 1.316, "order": 0.36}], "moving_hydrogen's_intrinsic_charge_e": 0.22, "centre's_intrinsic_charge_e": -0.1, "atoms_Å": "P 0.000 0.000 0.000; H -0.302 0.621 1.243; H 0.306 1.445 -0.548; C 2.316 0.585 -1.325; N 1.532 1.090 -0.226; C 2.268 1.400 0.972; H 1.669 0.436 -2.192; H 3.096 1.303 -1.589; H 2.778 -0.381 -1.077; H 1.622 1.919 1.679; H 2.636 0.482 1.453; H 3.115 2.049 0.733"}}, "rates": {"method": "Transition-state theory for this one path, with no tunnelling or recrossing. It's capped where the step or its reverse would outrun the collisions of hard spheres 5 Å across. No saddle in the product's spin was searched, nor the crossing to it, so the real rate may be higher or lower by powers of ten. It's the forward rate alone, in the high-pressure limit, so a small molecule at a reactor's pressure can be far slower, and a surface far faster. The rates aren't checked against measurements, and an error of 10 kJ/mol changes one 8-fold at 300 °C. The methods share their entropies, whose error can be tenfold too, and isn't in the spread.", "200 °C": {"log10_of_the_rate_per_s": {"ωB97M-V": -11.0, "PBE0-D3(BJ)": -9.9, "r²SCAN-D4": -9.3, "ωB97M(2)": -11.0, "CCSD(T)": -10.7}, "spread_across_methods_in_powers_of_ten": 1.7, "in_ωB97M-V": {"set_by": "the saddle", "ΔH_kJ_per_mol": 214, "log10_of_the_prefactor_of_exp(−ΔH/RT)_per_s": 12.7}}, "300 °C": {"log10_of_the_rate_per_s": {"ωB97M-V": -6.7, "PBE0-D3(BJ)": -5.9, "r²SCAN-D4": -5.3, "ωB97M(2)": -6.8, "CCSD(T)": -6.5}, "spread_across_methods_in_powers_of_ten": 1.4, "in_ωB97M-V": {"set_by": "the saddle", "ΔH_kJ_per_mol": 214, "log10_of_the_prefactor_of_exp(−ΔH/RT)_per_s": 12.7}}, "400 °C": {"log10_of_the_rate_per_s": {"ωB97M-V": -3.8, "PBE0-D3(BJ)": -3.0, "r²SCAN-D4": -2.6, "ωB97M(2)": -3.8, "CCSD(T)": -3.6}, "spread_across_methods_in_powers_of_ten": 1.2, "in_ωB97M-V": {"set_by": "the saddle", "ΔH_kJ_per_mol": 213, "log10_of_the_prefactor_of_exp(−ΔH/RT)_per_s": 12.8}}}, "species": [{"species": "PH2(NMe2)", "name": "(dimethylamino)phosphine", "formula": "C2H8NP", "spin": "singlet", "starts_relaxed": {"by the learned potential": 24, "by DFT, until clearly higher": 1}, "in_PBE0-D3(BJ)": {"bonds_to_the_centre": [{"ligand": "H", "count": 1, "distances_Å": {"P–H": 1.42}, "bond_order": 0.96, "relaxed_force_constant_N_per_m": 325, "ligand's_intrinsic_charge_e": -0.02}, {"ligand": "H", "count": 1, "distances_Å": {"P–H": 1.438}, "bond_order": 0.92, "relaxed_force_constant_N_per_m": 290, "ligand's_intrinsic_charge_e": -0.07}, {"ligand": "NMe2", "count": 1, "distances_Å": {"P–N": 1.702}, "bond_order": 0.96, "relaxed_force_constant_N_per_m": 364, "ligand's_intrinsic_charge_e": -0.26}], "angles_degrees": {"H–P–H": [92], "H–P–N": [98, 103]}, "centre's_charge_e": {"intrinsic": 0.35, "Bader": 1.74}, "dipole_moment_D": 1.39, "highest_filled_level_eV": -6.6, "orbital_gap_eV": 6.32, "zero_point_energy_kJ_per_mol": 263.2, "entropy_at_298_K_J_per_mol_K": 321, "strongest_harmonic_infrared_bands_[cm⁻¹,km/mol]": [[901, 78], [2263, 139], [2386, 73], [2973, 149], [3064, 72]], "atoms_Å": "P 0.000 0.000 0.000; H -0.237 -0.402 1.341; H -0.389 1.356 0.283; C 2.376 0.231 -1.187; N 1.698 0.077 0.083; C 2.318 0.820 1.155; H 1.877 -0.369 -1.948; H 2.404 1.274 -1.535; H 3.409 -0.118 -1.097; H 2.216 1.909 1.027; H 1.866 0.547 2.108; H 3.385 0.583 1.202"}}, {"species": "PH", "name": "phosphorus monohydride", "formula": "HP", "spin": "triplet", "⟨S²⟩_in_ωB97M-V": 2.004, "spins_tried": ["singlet", "triplet"], "starts_relaxed": {"by the learned potential": 18, "by DFT, until clearly higher": 2}, "in_PBE0-D3(BJ)": {"bonds_to_the_centre": [{"ligand": "H", "count": 1, "distances_Å": {"P–H": 1.427}, "bond_order": 1.0, "relaxed_force_constant_N_per_m": 323, "ligand's_intrinsic_charge_e": 0.02}], "centre's_charge_e": {"intrinsic": -0.02, "Bader": 0.52}, "centre's_intrinsic_spin_population": 2.04, "dipole_moment_D": 0.44, "highest_filled_level_eV": -7.4, "orbital_gap_eV": 4.52, "zero_point_energy_kJ_per_mol": 14.2, "entropy_at_298_K_J_per_mol_K": 196, "strongest_harmonic_infrared_bands_[cm⁻¹,km/mol]": [[2372, 63]], "atoms_Å": "P 0.000 0.000 0.000; H -0.622 0.498 1.184"}}, {"species": "HNMe2", "name": "dimethylamine", "formula": "C2H7N", "smiles": "CNC", "spin": "singlet"}], "run_times": ["search over shapes, conformers and spins, with the learned potential OrbMol-v2, 3 runs (2 to 12 atoms): 16 to 26 s each on 4 vCPUs (AMD EPYC).", "PBE0-D3(BJ) relaxations and vibrations, in the DFT code, 3 runs (2 to 12 atoms): 7 to 84 s each on 4 vCPUs (AMD EPYC).", "single points in four functionals, with PBE0's charges and bond orders, in the DFT code, 4 runs (2 to 12 atoms): 8 to 74 s each on 4 vCPUs (AMD EPYC).", "CCSD(T) in a triple-zeta basis, and MP2 in a quadruple-zeta one, in the DFT code, 3 runs (10 to 12 atoms): 11 to 41 s each on 8 vCPUs (AMD EPYC).", "CCSD(T) in a triple-zeta basis, and MP2 in a quadruple-zeta one, in the DFT code (2 atoms): 4 s on 4 vCPUs (AMD EPYC).", "search for the saddle point, with the learned potential OrbMol-v2 (12 atoms): 104 s on 4 vCPUs (AMD EPYC).", "PBE0-D3(BJ) saddle search and vibrations, in the DFT code (12 atoms): 121 s on 4 vCPUs (AMD EPYC)."]}